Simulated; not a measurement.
{"formula": "ScTi5Sn3", "space_group": "P6_3/mcm", "property": "relaxed structure and formation energy", "method": {"name": "r²SCAN", "program": "dft", "known_error": "On alloys and other crystals with few anions or none in our tests, it missed measured formation enthalpies by 0.05 eV per atom and volumes by 1.5% on average. Its competing phases and elements may have used any of our builds. Put on one zero, their energies agreed within 0.13 meV per atom in nine of ten, but about one magnetic run in fifty ended in another state."}, "notes": ["A learned potential took the relaxation's first steps, and DFT finished it. No distortion of lower symmetry was looked for, except any that an order of spins or orbitals brings, so the crystal may be unstable against one.", "The values with spin–orbit coupling rest on a further run, with no atom moved and the spins started along c. All the others leave it out.", "The hull is built from a list of measured and predicted phases of these elements, in the same method. Most of those were relaxed by a learned potential and then loosely by DFT, which in a few left the potential's cell as it was.", "In our tests the cohesive energies of 22 transition metals missed by 0.4 eV per atom on average, and a compound carries its elements' errors in proportion.", "The states at the Fermi level are averaged over about 0.1 eV.", "A label such as Ti1 counts that element's sites, in the structure's order.", "The formation energy is relative to hcp Sc (ferromagnetic in r²SCAN, unlike the real metal; the moments lower that metal by about 40 meV per Sc atom), ω-Ti (lower in r²SCAN than its usual form) and grey Sn.", "Our list of phases has no other structure of this formula, so none was compared.", "r²SCAN puts grey tin, the reference for Sn, about 0.1 eV per atom too far below white tin, the metal (against the real difference in Mehl et al., arXiv:2010.07168). So a metal's formation energy can be about 0.1 eV too high for each Sn atom, as our fit to measured intermetallics also finds, with a wide scatter. That changes its energy above the hull only where elemental Sn is a competing phase.", "r²SCAN can give a metal moments that are too large, or that the real one lacks, and can choose the wrong order."], "caution": "Some of these results are doubtful; see the notes after them.", "values": {"formation_energy_eV_per_atom": -0.383, "energy_above_hull_meV_per_atom": 71, "cohesive_energy_eV_per_atom": 4.52, "band_gap_eV": 0.0, "states_at_fermi_level_per_eV_per_atom": 0.52, "unenhanced_sommerfeld_coefficient_mJ_per_K2_per_mol_of_atoms": 1.23, "density_g_per_cm3": 6.23, "volume_Å3_per_atom": 18.97, "magnetic_order": "antiferromagnetic", "kind_of_order_is_decided_in_this_method": true, "net_moment_μB_per_formula_unit": 0.0, "formation_energy_with_spin_orbit_eV_per_atom": -0.383, "band_gap_with_spin_orbit_eV": 0.0, "states_at_fermi_level_with_spin_orbit_per_eV_per_atom": 0.52, "dimensions_of_bonding": 3, "is_polar": false, "nearest_neighbours_Å": {"Ti–Sn": 2.71, "Sc–Sc": 2.87, "Ti–Ti": 2.87}, "neighbours": {"Sc": "2 Sc at 2.87 Å, 6 Sn at 3.11 Å and 6 Ti at 3.16 Å", "Ti1": "8 Ti (2 at 2.87 and 6 at 3.09 Å) and 6 Sn at 3.11 Å", "Ti2": "5 Sn (1 at 2.71, 2 at 2.79 and 2 at 2.87 Å), 4 Ti at 3.09 Å and 2 Sc at 3.16 Å", "Sn": "9 Ti at 2.71 to 3.11 Å and 2 Sc at 3.11 Å"}, "shortest_distances_of_other_pairs_Å": {"Sn–Sn": 3.98}, "lowest_mixture_of_other_formulas": [{"formula": "Ti2Sn", "space_group": "P6_3/mmc", "share_of_atoms": 0.556, "formation_energy_eV_per_atom": -0.382, "structure_is_from": "the Materials Project"}, {"formula": "Sc3Ti2Sn3", "space_group": "P6_3/mcm", "share_of_atoms": 0.296, "formation_energy_eV_per_atom": -0.643, "structure_is_from": "our own calculations"}, {"formula": "Ti3Sn", "space_group": "Pm-3n", "share_of_atoms": 0.148, "formation_energy_eV_per_atom": -0.344, "structure_is_by_analogy": true}], "energy_above_that_mixture_meV_per_atom": 71}, "structure": {"cell": {"a": 8.283, "c": 5.746}, "sites": [["Sc", "2b", 0, 0, 0], ["Ti", "4d", "1/3", "2/3", 0], ["Ti", "6g", 0.3399, 0, 0.25], ["Sn", "6g", 0.6671, 0, 0.25]], "relaxed_in": "r²SCAN", "before_relaxation": {"source": "a calculated one from the Alexandria database", "space_group": "P6_3/mcm", "cell": {"a": 8.276, "c": 5.753}, "sites": [["Sc", "2b", 0, 0, 0], ["Ti", "4d", "1/3", "2/3", 0], ["Ti", "6g", 0.3406, 0, 0.25], ["Sn", "6g", 0.6678, 0, 0.25]]}}, "notes_on_the_results": {"notes": ["In its magnetic order, a distortion shifts atoms by up to 0.03 Å, which is averaged out in the structure that is given."]}, "run_times": {"relaxation_and_ground_state": ["The learned potential PET-MAD, first guess at the structure, which DFT may not use (18 atoms): 13 s on 4 vCPUs (AMD EPYC).", "r²SCAN single point, 4 runs (18 atoms): from 13 s (175 k-points, light settings) to 53 s (36 k-points, spin-polarised) on 4 vCPUs (Intel Xeon), summing to 2.5 min.", "r²SCAN single point, 21 runs (spin-polarised): from 9 s (18 atoms, 200 k-points, light settings) to 7.3 min (36 atoms, 144 k-points, light settings) on 16 vCPUs (Intel Xeon), summing to 43 min.", "r²SCAN relaxation, 5 runs (spin-polarised): from 30 s (18 atoms, 175 k-points, 5 steps) to 7.5 min (36 atoms, 72 k-points, 8 steps) on 16 vCPUs (Intel Xeon), summing to 15 min.", "r²SCAN single point with band energies (36 atoms, 180 k-points, bands at 48 k-points, spin-polarised): 2.9 min on 16 vCPUs (Intel Xeon).", "r²SCAN single point with density of states (36 atoms, 48 k-points, 384-point k-mesh for the density of states, spin-polarised): 97 s on 16 vCPUs (Intel Xeon).", "r²SCAN+SOC single point with density of states (36 atoms, 48 k-points, 384-point k-mesh for the density of states): 2.6 min on 16 vCPUs (Intel Xeon).", "Together these used 18 vCPU-hours."]}}